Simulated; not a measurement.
{"formula": "Ni3Cu", "space_group": "Cmmm", "property": "electric field gradients and quadrupole couplings", "method": {"name": "r²SCAN", "program": "our DFT code", "known_error": "In our tests on 74 crystals, none a known magnet or with a U, 83 quadrupole couplings lay typically 10% from the measured ones, but small ones can be far off, and in four salts with nearly degenerate d orbitals Fe's Mössbauer splittings were mostly 1.6 to 3 times too large."}, "notes": ["The gradients are for atoms at rest. Vzz is the tensor's principal value of largest size. A coupling is the size of eQVzz/h, for the isotope's tabulated quadrupole moment Q (Stone, IAEA, INDC(NDS)-0833, 2021). A site's number counts its element's sites in the structure's order.", "The gradients are those of the magnetic state, whose order, uneven filling of the orbitals or slight distortion can give a site a gradient or an asymmetry that the structure's symmetry forbids. Where it makes a site's atoms differ, the largest is given. An NQR line leaves out the hyperfine field of that order, which would split it.", "The remaining notes are on the crystal's structure and ground state.", "r²SCAN can give a metal moments that are too large, or that the real one lacks, and can choose the wrong order."], "caution": "Some of these results are doubtful; see the notes after them.", "values": {"sites": {"Ni1": {"Vzz_1e21_V_per_m2": -1.42, "asymmetry": 0.96, "isotope": "61Ni", "quadrupole_coupling_size_MHz": 5.56, "highest_NQR_line_MHz": 3.18}, "Ni2": {"Vzz_1e21_V_per_m2": -2.21, "asymmetry": 0.05, "isotope": "61Ni", "quadrupole_coupling_size_MHz": 8.67, "highest_NQR_line_MHz": 4.34}, "Cu": {"Vzz_1e21_V_per_m2": 0.42, "asymmetry": 0.99, "isotope": "63Cu", "quadrupole_coupling_size_MHz": 2.26, "highest_NQR_line_MHz": 1.3}}}, "structure": {"cell": {"a": 4.96, "b": 7.008, "c": 2.463}, "sites": [["Ni", "2a", 0, 0, 0], ["Ni", "4f", 0.25, 0.25, 0.5], ["Cu", "2b", 0.5, 0, 0]], "relaxed_in": "r²SCAN", "starting_structure": "a calculated one from the Alexandria database"}, "ground_state": {"method": "r²SCAN", "program": "our DFT code", "energy_above_hull_meV_per_atom": 45, "magnetic_order": "ferromagnetic"}, "notes_on_the_results": {"notes": ["By Löwdin's projections, Cu's d orbitals hold 9.75 electrons, and dxy + dx²−y² − (dxz + dyz)/2 − dz² is −0.01, with z along the axis of Vzz. These counts move charge from anions to cations, so they compare only between sites with like neighbours, and to about 0.03 electron. A positive imbalance makes Vzz more positive, but uneven p orbitals, which aren't counted, often outweigh it.", "The gradient at Ni1 and Ni2 is less sure than the known error says. In our repeats of gradients over 0.3 × 10²¹ V/m² that passed our other checks, our DFT code's and VASP's sizes differed by over a quarter at 17 of 48 sites of Ni and 12 of 44 of Ir, against 4% of all others.", "At Ni1 and Ni2, a coarser mesh of k-points may change the gradient by up to a quarter, or by 0.04 × 10²¹ V/m² where it is small.", "Where the asymmetry is near 1, Vzz's sign and axis say little.", "The remaining notes are on the crystal's structure and ground state.", "Another structure of this formula, one from Alexandria in space group R-3m, lies 19 meV per atom below the crystal."]}, "run_times": {"this_property": ["Our DFT code, r²SCAN single point with electric field gradients, 2 runs (4 atoms, spin-polarised): 97 s (9,216 k-points) and 2.9 min (23,552 k-points) on 16 vCPUs (AMD EPYC).", "Our DFT code, r²SCAN single point (4 atoms, 5,040 k-points, spin-polarised): 55 s on 16 vCPUs (AMD EPYC).", "Together these used 87 vCPU-minutes."]}}